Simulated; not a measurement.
{"formula": "BaCaPt2As2", "space_group": "P-3m1", "property": "Bader charges", "method": {"name": "r²SCAN, with Bader's analysis of the density", "program": "our DFT code", "known_error": "In our tests on over 100 crystals, our DFT code's and VASP's mean charges of an element differed by 0.01 e in the median, and by about 0.3 e at most, in perchlorates, where our DFT code's match a calculation with all the electrons."}, "notes": ["A Bader charge is not an oxidation state: in a salt it's usually smaller, and in an alloy it also counts how the atoms share the space.", "Our own script averages the atoms' charges, and gives any maximum of the density on a bond between two like atoms of a non-metal or metalloid to those atoms.", "Electrons between the atoms, as in an electride, count as an atom's unless the density has a maximum there.", "The values leave out spin–orbit coupling."], "structure": {"cell": {"a": 4.265, "c": 9.01}, "sites": [["Ba", "1a", 0, 0, 0], ["Ca", "1b", 0, 0, 0.5], ["Pt", "2d", "1/3", "2/3", 0.2754], ["As", "2d", "1/3", "2/3", 0.7331]], "relaxed_in": "r²SCAN", "starting_structure": "a calculated one from the Alexandria database"}, "values": {"mean_charges_e": {"Ba": 1.33, "Ca": 1.48, "Pt": -0.93, "As": -0.48}, "mean_basin_volumes_Å3": {"Ba": 26.1, "Ca": 13.6, "Pt": 27.3, "As": 23.8}}, "ground_state": {"method": "r²SCAN", "program": "our DFT code", "energy_above_hull_meV_per_atom": 27, "magnetic_order": "none"}, "run_times": {"this_property": ["Our DFT code, r²SCAN single point with Bader charges (6 atoms, 882 k-points): 36 s on 4 vCPUs (Intel Xeon)."]}}